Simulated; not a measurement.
{"formula": "Ti4Ni2O", "space_group": "Fd-3m", "property": "dilute substitutional solute", "of": {"solute": "Bi"}, "method": {"name": "r²SCAN supercell, relaxed in a fixed cell and corrected for its strain", "program": "dft", "known_error": "In pure non-magnetic metals, plain r²SCAN missed 22 measured heats of solution by 0.13 eV on average and up to 0.5, 32 changes of volume by 0.6 Å³ and up to 3.8, with transition metals' the worst, and 18 bindings with a vacancy by 0.07 eV and up to 0.2, and all three heats at saturation were 0.3 to 0.7 eV too high; no compound was checked; no magnet was checked in this functional."}, "notes": ["One atom of Bi took the place of one of Ni or Ti or O in a ferromagnetic supercell of 112 atoms that repeats every 11.3 Å, and the atoms were relaxed in the fixed cell. Each of four unlike sites was calculated.", "An element's sites are numbered in the order in which the structure lists them.", "The remaining notes are on the crystal's structure and ground state.", "r²SCAN can give a metal moments that are too large, or that the real one lacks, and can choose the wrong order."], "caution": "Some of these results are doubtful; see the notes after them.", "values": {"replaces": "Ni", "heat_of_solution_from_its_element_eV": 0.88, "chemical_potential_of_the_replaced_atom_for_that_heat_from_its_element_eV": -0.94, "replaces_at_saturation": "Ti", "site_at_saturation": ["Ti", "16c", 0, 0, 0], "heat_of_solution_at_saturation_eV": 1.21, "change_of_volume_Å3_per_solute_atom": 12.7}, "structure": {"origin_choice": 2, "cell": {"a": 11.285}, "sites": [["Ti", "16c", 0, 0, 0], ["Ti", "48f", 0.4416, 0.125, 0.125], ["Ni", "32e", 0.207, 0.207, 0.207], ["O", "16d", 0.5, 0.5, 0.5]], "relaxed_in": "r²SCAN", "starting_structure": "a measured one from the Crystallography Open Database"}, "ground_state": {"method": "r²SCAN", "program": "dft", "energy_above_hull_meV_per_atom": 0, "magnetic_order": "ferromagnetic"}, "notes_on_the_results": {"notes": ["Those differ slightly, which adds to the error of any difference between the runs, and can by itself fail a check.", "Its heat of solution on Ni is 0.88 eV, counted from rhombohedral Bi (space group R-3m). That is for the growth of the host that favours the solute most, with a chemical potential, counted from the element at 0 K, of −0.94 eV for Ni, in equilibrium with solid Ti₃O from the Materials Project and solid Ti₆O from the Materials Project. The heat would be 1.21 eV on Ti1, 2.20 eV on Ti2 and 4.87 eV on O, in the growth that favours each. So those differences needn't be site preferences. The Bi prefers the site of Ni to that of Ti1 by 0.79 eV where the host is grown poorest in Ni, the site of Ti1 to that of Ni by 0.17 eV where it is poorest in Ti, and the site of Ni to that of Ti1 by 0.72 eV where it is poorest in O. At saturation the heat on Ti1 is 1.21 eV, with chemical potentials, counted from the elements at 0 K, of 0.00 eV for Bi and −0.50 eV for Ti, in equilibrium with elemental Bi, solid TiNi₃ from the Materials Project and solid TiO from the Materials Project. The higher the heat at saturation, the less dissolves.", "With the Bi on Ni, relaxing moves the nearest atoms: 6 Ti by 0.20 Å outwards on average; 3 Ni by 0.10 Å outwards. The Bi ends 0.06 Å off the site, and as nearest neighbours has 9 Ti at 2.69 to 2.97 Å and 3 Ni at 2.77 Å. By the cell's stress and the host's bulk modulus, each atom of Bi would swell the crystal by 12.7 Å³, or 99% of a mean atom's volume. For the fixed cell's strain, 0.04 eV has been taken off its energy there. For a large misfit, larger cells changed the heats by up to 0.2 eV in our three tests, and may change them by more. The Bi has next to no moment. It changes the crystal's net moment by −3.28 μB.", "On Ti1 the Bi would change the volume by +4.1 Å³, and has 6 Ni at 2.58 Å and 6 Ti at 3.00 Å. On Ti2 it would change the volume by +9.4 Å³, and has 2 O at 2.58 Å, 4 Ni at 2.69 to 2.72 Å and 6 Ti at 2.81 to 3.00 Å. On O it would change the volume by +23.4 Å³, ends 0.98 Å off the site, and has 9 Ti at 2.55 to 3.05 Å.", "No site between the atoms was calculated. Each cell was relaxed again after the Bi had been pushed 0.3 Å off its place, so that no symmetry could hold it. That lowered the cell's energy by 1.04 eV for the lone Bi on O, and the results above are for that form. A lower form may still have been missed. Zero-point motion and the entropy of vibrations are left out."]}, "run_times": {"this_property": ["Choice of a supercell, 2 runs: 1 to 2 s each on 16 vCPUs (Intel Xeon).", "r²SCAN single point (28 atoms, 500 k-points, spin-polarised): 31 s on 16 vCPUs (AMD EPYC).", "r²SCAN single point, 6 runs (spin-polarised): from 29 s (28 atoms, 500 k-points) to 15 min (112 atoms, 5×5×5 k-mesh) on 16 vCPUs (AMD EPYC), summing to 40 min.", "r²SCAN single point (112 atoms, 5×5×5 k-mesh, spin-polarised): 30 min on 32 vCPUs (Intel Xeon).", "r²SCAN relaxation in a fixed cell, 8 runs (112 atoms, 3×3×3 k-mesh, spin-polarised): from 2.6 min (4 steps) to 9.2 min (7 steps) on 16 vCPUs (AMD EPYC), summing to 40 min.", "r²SCAN relaxation in a fixed cell, 5 runs (112 atoms, 3×3×3 k-mesh, spin-polarised): from 6.6 h (5 steps) to 19 h (12 steps) on 16 vCPUs (AMD EPYC), summing to 47 h.", "Together these used 793 vCPU-hours.", "Its runs, timed or not, include those on the perfect crystal, but not any shared ones behind its elements' energies and its competing phases."]}}